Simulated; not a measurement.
{"formula": "Ba2LaGaSe5", "space_group": "Cmc2_1", "property": "Bader charges", "method": {"name": "r²SCAN+rVV10, with Bader's analysis of the density", "program": "our DFT code", "known_error": "In our tests on over 100 crystals, our DFT code's and VASP's mean charges of an element differed by 0.01 e in the median, and by about 0.3 e at most, in perchlorates, where our DFT code's match a calculation with all the electrons."}, "notes": ["Sites are numbered by element in the order of the structure's list, and are given only where an element's atoms differ by 0.05 e or more.", "A Bader charge is not an oxidation state: in a salt it's usually smaller, and in an alloy it also counts how the atoms share the space.", "Our own script averages the atoms' charges, and gives any maximum of the density on a bond between two like atoms of a non-metal or metalloid to those atoms.", "The remaining notes are on the crystal's structure and ground state.", "The gap in r²SCAN+rVV10 is typically 20 to 30% too narrow, by our tests."], "caution": "The crystal's structure or ground state is in some doubt; see the notes after the results.", "structure": {"cell": {"a": 4.285, "b": 18.936, "c": 13.461}, "sites": [["Ba", "4a", 0, 0.1187, 0], ["Ba", "4a", 0, 0.1243, 0.3495], ["La", "4a", 0, 0.1984, 0.6552], ["Ga", "4a", 0, 0.4457, 0.2691], ["Se", "4a", 0, 0.0322, 0.6711], ["Se", "4a", 0, 0.2987, 0.006], ["Se", "4a", 0, 0.3201, 0.3156], ["Se", "4a", 0, 0.3503, 0.6738], ["Se", "4a", 0, 0.4957, 0.9228]], "relaxed_in": "r²SCAN+rVV10", "starting_structure": "a guess, made by putting other elements into a known structure and scaling its cell"}, "values": {"mean_charges_e": {"Ba": 1.46, "La": 1.83, "Ga": 1.0, "Se": -1.15}, "charges_of_unlike_sites_e": {"Se1": -0.93, "Se2": -1.29, "Se3": -1.15, "Se4": -1.32, "Se5": -1.06}, "mean_basin_volumes_Å3": {"Ba": 27.1, "La": 22.0, "Ga": 15.1, "Se": 36.4}}, "ground_state": {"method": "r²SCAN+rVV10", "program": "our DFT code", "energy_above_hull_meV_per_atom": 28, "magnetic_order": "none"}, "notes_on_the_results": {"notes": ["The remaining notes are on the crystal's structure and ground state.", "The crystal's relaxation moved far from the starting structure.", "The crystal lies 28 meV per atom above another structure of this formula, one from OQMD in space group Pnma."]}, "run_times": {"this_property": ["Our DFT code, r²SCAN+rVV10 single point with Bader charges (18 atoms, 80 k-points): 48 s on 16 vCPUs (Intel Xeon)."]}}